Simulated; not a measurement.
{"fragment": "Al(CH3CH(CH2)CH3)3", "formula": "AlC12H27", "covered_by": "hfac*, 3 in the cell, or 1.6 a nm²", "abbreviations": {"CH3CH(CH2)CH3": "isobutyl, C4H9", "hfac": "hexafluoroacetylacetonate, C5HO2F6"}, "face": "θ-CuAl₂(001)", "about": "Part of a network of reactions for the thermal atomic layer deposition of CuAl2 on itself. The slab was cut from the crystal at rev-vdW-DF2's lattice (a = 6.044, c = 4.870 Å), and is 7.1 Å thick, with its lowest 55% of atoms held and Al outermost. In rev-vdW-DF2 it had the lowest surface energy of 29 endings of 9 low-index faces that aren't polar, each in its smallest cell, at chemical potentials midway between those of the film's equilibria with its two neighbouring solids. In rev-vdW-DF2's tests of this slab with Cl, CO and an adatom, a finer k-mesh than the energies' moved an energy of adsorption by up to 0.07 eV (5.8%), a wider cell (where the site was the same) by 0.02 eV (1.8%), and more held layers by 0.10 eV (8.0%), where the percentages are of those energies' mean size. The film is taken to be this form of the crystal, though it may grow in another, or be amorphous.", "method": "Plane-wave PAW DFT in our DFT code. rev-vdW-DF2 made the structures and vibrations, from starts that learned potentials proposed, and r²SCAN+rVV10, optB88-vdW and RPBE are single points on those structures. optB88-vdW is close kin to rev-vdW-DF2, so their agreement shows little. RPBE has no dispersion, so it binds large fragments too weakly, to the slab and to each other. A star marks what is adsorbed. Energies are electronic, with no zero-point energy unless they say so. PET-MAD ran with D3 dispersion. The slab is Al80Cu30, with its lowest 60 atoms held, in a cell of 1.83 nm² by 30 Å, with a dipole correction. Its k-mesh is 2×2 shifted for structures and 3×3 for energies, which are extrapolated from a Gaussian smearing of 0.2 eV. Each energy had a search for lower electronic states. rev-vdW-DF2's also tested for a magnet, and the other methods have spin only where it found one. In a bond or a structure the slab's atoms are marked (s) and the layer's (l), and z is from the slab's highest atom under the layer alone. Atoms count as bonded within 1.22 times the sum of their covalent radii plus 0.1 Å, and hollows of different stacking aren't told apart. Wavenumbers are with the slab held still, so by the reduced mass the stretch of a bond to one of its atoms is too low, by up to about half where that atom is much the lighter. The layer is held still too, so the stretch of a heavy atom's bond to one of its light atoms can be several times too low. The layer's copies are spectators, and whatever the equation names is added to them. Every structure has that same count, which stay whole on the slab but are arranged anew, and its energy is taken against the layer alone, as its own search arranged it, which needn't be the lowest way. What is added can squeeze the spectators into the rest of a small cell, which can cost more than on a wide face at this coverage. Only a metal atom that is added, bare or in a complex, may bond to spectators, and not if one of its ligands is their like. Any other bond to one counts as another species, and so as another step. Whether such a layer would form, or last at a process's temperature, isn't tested here.", "the_layer_alone_in_rev-vdW-DF2": {"copies_by_their_bonds": {"C to 1 Al; O to 1 Al; O to 2 Al": 1, "C to 1 Al; O to 2 Al (×2)": 1, "C to 1 Al (×2); C to 2 Al; O to 2 Al (×2)": 1}, "it_rebuilds_the_face": "It moves atoms of the slab by up to about 1.0 Å."}, "known_errors": ["Against 9 binding energies of H, O and small molecules on Ru, Rh and Ir, derived from measurements, the mean absolute error was 0.33 eV (29% of the mean size) in rev-vdW-DF2, 0.49 (43%) in r²SCAN+rVV10, 0.33 (29%) in optB88-vdW and 0.29 (25%) in RPBE. In rev-vdW-DF2, all of them were too strong. RPBE's error is mostly that of NH₃ and two alkanes, which it binds too weakly or not at all. In rev-vdW-DF2, 7 differences between them of over 0.2 eV (0.61 on average) were 25% off, and 100% had the right sign. So rev-vdW-DF2 missed our pass mark (0.2 eV and 25%, with differences under 50% off and 85% right in sign). Trends between faces are barely tested. No measured case had a halogen, a precursor or a large ligand, or was on Mo or a compound.", "In all 26 whole reactions that were checked against tabulated enthalpies (of metal halides, carbonyls and RuO₄), all four methods put the way from the gaseous precursor to the film too far uphill, by a mean 1.6 to 1.9 eV a molecule (47% to 57% of the mean size). Their spread doesn't show this error, and how it's shared among the steps is unknown.", "That check is of clean faces. Among spectators only two values were checked, water's binding among O on Ru and CO's barrier to burning among O on Rh (with 0.44 of a layer, against the measured 0.5), and the mean absolute error was 0.18 eV (20% of the mean size) in rev-vdW-DF2, 0.33 (37%) in r²SCAN+rVV10, 0.18 (21%) in optB88-vdW and 0.27 (30%) in RPBE. These are too few for a pass.", "A lower arrangement may exist. A fragment that is no step's reactant has seldom had such a start.", "Of 161 random states and tops on covered faces, a search twice as long from another seed found one lower by over 0.1 eV for 29 (18%), by 1.12 eV at most, and only a higher one for 25. It found one for 1 of the 2 that had none.", "In 14 random cases with no spin in the narrower cells, VASP's r²SCAN+rVV10 gave the saddles' heights over their two ends within 0.008 eV of this program's on average (1.0% of their mean size), and 0.04 eV at worst."], "search": "The learned potential PET-MAD relaxed 112 starts, and then 144 changes to the lowest. The starts brought the free molecule down onto the layer or into a hole in it, or took its poses from the clean face, so a lower form may lie behind a barrier. Some were set aside, as it broke up (10 starts); a spectator broke up (8 starts); two spectators came within bonding distance (1 start). Another learned potential relaxed the lowest again. DFT relaxed 4 of the proposed structures.", "reaction": "Al(CH3CH(CH2)CH3)3(g) → Al(CH3CH(CH2)CH3)3*", "its_energy_eV": {"covered": {"rev-vdW-DF2": -0.85, "r²SCAN+rVV10": -0.97, "optB88-vdW": -1.26, "RPBE": 1.21, "range": "2.47 eV, 230% of their mean size (0.41 eV without RPBE)", "signs": "differ, but only by RPBE's"}, "clean": {"rev-vdW-DF2": -1.32, "r²SCAN+rVV10": -1.38, "optB88-vdW": -1.46, "RPBE": 0.31}}, "rise_from_the_clean_face_eV": {"rev-vdW-DF2": 0.46, "r²SCAN+rVV10": 0.41, "optB88-vdW": 0.2, "RPBE": 0.91, "range": "0.71 eV, 143% of their mean size (0.26 eV without RPBE)", "signs": "agree"}, "entrance": "PET-MAD pressed the molecule through the layer onto the slab and lifted it off in several ways, and DFT relaxed only the highest point of the lowest one or two, with the height of its centre held and springs that keep its bonds from stretching far, which can raise it. A point whose layer then moved by over 0.8 Å is passed over, so the easiest way in may be lower. It lay 5.7 Å from the slab, and at -0.09 eV against the free molecule in rev-vdW-DF2. So no clear barrier over the gas was seen, but the potential may hide one further in. The layer moved by up to 0.3 Å in that relaxation, so a point further in may lie higher.", "in_rev-vdW-DF2": {"bonded": "no bond to the slab", "bonded_on_the_clean_face": "Al to 2 Al; C to 1 Al", "bonds_to_the_slab_Å": "none, and the nearest contact is 2.18 Å", "own_bonds_Å": {"Al1–C2": 1.99, "C2–C5": 1.54, "C5–C7": 1.53, "C5–C11": 1.53, "Al1–C15": 1.99, "C15–C18": 1.54, "C18–C20": 1.53, "C18–C24": 1.53, "Al1–C28": 2.01, "C28–C31": 1.52, "C31–H32": 1.14, "C31–C33": 1.52, "C31–C37": 1.52}, "bader_charge_e": 0.02, "bader_charges_e": {"Al1": 2.24, "C2": -0.68, "C5": 0.1, "C7": 0.02, "C11": 0.02, "C15": -0.67, "C18": 0.09, "C20": 0.01, "C24": 0.03, "C28": -0.63, "C31": 0.07, "C33": 0.01, "C37": 0.02}, "work_function_eV": {"the_layer_alone": 5.11, "with_it": 4.85}, "wavenumbers_cm-1": "32 37 49 54 62 65 70 76 89 100 108 117 127 145 153 174 184 228 234 254 263 273 291 311 337 346 359 366 379 389 416 481 494 518 569 585 633 681 705 789 792 801 881 894 898 937 940 946 949 951 961 984 1004 1006 1017 1020 1022 1135 1159 1162 1162 1168 1170 1175 1192 1195 1254 1276 1297 1301 1322 1323 1333 1345 1346 1362 1363 1365 1381 1395 1396 1420 1427 1432 1436 1438 1440 1444 1446 1450 1452 1457 1459 2437 2819 2865 2870 2897 2901 2914 2915 2926 2926 2931 2932 2933 2934 2939 2976 2983 2985 2991 2997 3000 3001 3002 3003 3010 3013 3023", "to_the_nearest_spectators_Å": ["Al1–F(l) 2.42", "H34–F(l) 2.43", "H22–F(l) 2.55"], "structure_Å": "Al1 0.00 0.00 4.29; C2 -0.23 1.53 5.54; H3 -0.46 1.06 6.52; H4 -1.18 2.01 5.25; C5 0.83 2.62 5.75; H6 0.43 3.36 6.48; C7 2.10 2.04 6.38; H8 2.86 2.81 6.56; H9 1.88 1.54 7.34; H10 2.56 1.28 5.71; C11 1.15 3.39 4.47; H12 1.89 4.19 4.66; H13 0.25 3.86 4.05; H14 1.57 2.73 3.70; C15 -0.43 -1.83 4.96; H16 -0.48 -1.77 6.06; H17 0.48 -2.41 4.75; C18 -1.64 -2.64 4.46; H19 -1.53 -3.68 4.82; C20 -1.72 -2.70 2.93; H21 -2.00 -1.73 2.50; H22 -2.48 -3.43 2.60; H23 -0.74 -2.99 2.50; C24 -2.95 -2.11 5.05; H25 -2.91 -2.10 6.15; H26 -3.16 -1.08 4.71; H27 -3.81 -2.73 4.75; C28 0.87 0.07 2.48; H29 0.79 1.11 2.11; H30 0.17 -0.53 1.86; C31 2.29 -0.44 2.24; H32 2.48 -0.38 1.11; C33 2.49 -1.91 2.59; H34 1.70 -2.54 2.17; H35 2.47 -2.05 3.69; H36 3.46 -2.28 2.23; C37 3.36 0.41 2.88; H38 4.37 0.05 2.61; H39 3.29 1.47 2.59; H40 3.29 0.36 3.98; F(l) -2.03 0.48 3.06; F(l) 1.16 -4.72 3.11; F(l) -5.00 -3.09 2.50"}, "notes": ["Al(CH3CH(CH2)CH3)3* is bound differently on the clean face (Al to 2 Al; C to 1 Al), so the two faces' values are of unlike states."], "doubts": ["Some of these results are doubtful; see the notes after them."], "notes_on_the_results": {"doubts": ["Al(CH3CH(CH2)CH3)3*, with the layer, moves an atom of the slab by about 0.92 Å, so it doesn't simply lie on the face as that was cut.", "On PET-MAD 14 of 112 starts of Al(CH3CH(CH2)CH3)3* broke up, so it may split where it reaches the slab, as most of those starts put it in a ready hole in the layer. Its state is only the lowest that stayed whole.", "In rev-vdW-DF2 1 of 4 starts of Al(CH3CH(CH2)CH3)3* on the clean face didn't stay as they were. The lowest of those became Al(CH3CH(CH2)CH3)2* + CH3CH(CH2)CH3*, 0.08 eV above the given state, which may be short-lived."]}, "run_times": ["a search for a fragment's layers with the learned potential PET-MAD (208 atoms): 3,384 s on 16 vCPUs (AMD EPYC).", "anneals by molecular dynamics, and relaxations with a learned potential, and not DFT (152 atoms): 115 s on one shared H100.", "relaxations with a learned potential, and not DFT, 2 runs (152 to 192 atoms): 2 s each on one shared H100.", "rev-vdW-DF2 relaxation of a slab in our DFT code, 8 runs (152 to 192 atoms): 135 to 1,509 s each on 16 vCPUs (AMD EPYC, Intel Xeon).", "rev-vdW-DF2 single point on a slab in our DFT code, with a search for lower electronic states, 3 runs (152 atoms): 77 to 231 s each on 16 vCPUs (AMD EPYC, Intel Xeon).", "a search for a fragment's poses with the learned potential PET-MAD (150 atoms): 2,524 s on 16 vCPUs (AMD EPYC).", "a search for a fragment's poses among spectators with the learned potential PET-MAD (192 atoms): 5,544 s on 16 vCPUs (Intel Xeon).", "a run of our DFT code that needed more memory, 4 runs (152 to 192 atoms): 252 to 619 s each on 16 vCPUs (AMD EPYC, Intel Xeon).", "rev-vdW-DF2 single point on a slab in our DFT code, with a search for lower electronic states, 4 runs (152 to 192 atoms): 238 to 781 s each on 32 vCPUs (AMD EPYC, Intel Xeon).", "r²SCAN+rVV10 single point on a slab in our DFT code, with a search for lower electronic states, 4 runs (152 to 192 atoms): 651 to 993 s each on 16 vCPUs (Intel Xeon).", "optB88-vdW single point on a slab in our DFT code, with a search for lower electronic states, 4 runs (152 to 192 atoms): 133 to 301 s each on 16 vCPUs (AMD EPYC, Intel Xeon).", "RPBE single point on a slab in our DFT code, with a search for lower electronic states, 4 runs (152 to 192 atoms): 90 to 339 s each on 16 vCPUs (AMD EPYC, Intel Xeon).", "rev-vdW-DF2 force constants of an adsorbate by finite differences in our DFT code, 7 runs (192 atoms): 958 to 3,722 s each on 16 vCPUs (AMD EPYC, Intel Xeon).", "rev-vdW-DF2 relaxation with a molecule's height held in our DFT code, with the learned potential PET-MAD choosing the steps (192 atoms): 274 s on 16 vCPUs (Intel Xeon)."]}